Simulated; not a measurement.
{"formula": "Tl2Ni3PtSe6", "space_group": "P-3m1", "property": "electric field gradients and quadrupole couplings", "method": {"name": "r²SCAN", "program": "our DFT code", "known_error": "In our tests on 74 crystals, 83 quadrupole couplings of various elements lay typically 10% from the measured ones, and within 25% four times in five, though small ones can be far off."}, "notes": ["The gradients are for atoms at rest. Vzz is the tensor's principal value of largest size. A coupling is the size of eQVzz/h, for the isotope's tabulated quadrupole moment Q (Stone, IAEA, INDC(NDS)-0833, 2021).", "Spin–orbit coupling is left out, which can move the gradients at and beside Tl and Pt. In our tests it moved some heavy elements' by next to nothing, and Bi's in Bi₂Se₃ by over half.", "The gradient at Ni is less sure than the known error says. In our repeats of gradients over 0.3 × 10²¹ V/m² that passed our other checks, our DFT code's and VASP's sizes differed by over a quarter at 17 of 48 sites of Ni and 12 of 44 of Ir, against 4% of all others.", "We haven't compared a gradient at Tl with measurement, so the known error doesn't cover it."], "caution": "The crystal's structure or ground state is in some doubt; see the notes after the results.", "structure": {"cell": {"a": 7.205, "c": 5.998}, "sites": [["Tl", "2d", "1/3", "2/3", 0.3372], ["Ni", "3e", 0.5, 0, 0], ["Pt", "1a", 0, 0, 0], ["Se", "6i", 0.1767, 0.8233, 0.8019]], "relaxed_in": "r²SCAN", "starting_structure": "a calculated one from the Open Quantum Materials Database"}, "values": {"sites": {"Tl": {"Vzz_1e21_V_per_m2": -14.2, "asymmetry": 0.0}, "Ni": {"Vzz_1e21_V_per_m2": -7.6, "asymmetry": 0.09, "Vzz_axis": "at 88° to its shortest bond (to Se)", "isotope": "61Ni", "quadrupole_coupling_size_MHz": 29.8, "highest_NQR_line_MHz": 14.9}, "Pt": {"Vzz_1e21_V_per_m2": null}, "Se": {"Vzz_1e21_V_per_m2": -10.3, "asymmetry": 0.55}}}, "ground_state": {"method": "r²SCAN", "program": "our DFT code", "energy_above_hull_meV_per_atom": 11, "magnetic_order": "none"}, "notes_on_the_results": {"notes": ["In 10²¹ V/m², Vzz comes out as +5.59 (asymmetry 0.00) at Pt. That isn't given as a value, since it's what is left of large parts that cancel, on which our codes have disagreed.", "Among the atoms of Ni, Vzz lies along 3 different directions.", "By Löwdin's projections, Ni's d orbitals hold 8.80 electrons, and dxy + dx²−y² − (dxz + dyz)/2 − dz² is −0.55, with z along the axis of Vzz. These counts move charge from anions to cations, so they compare only between sites with like neighbours, and to about 0.03 electron. A positive imbalance makes Vzz more positive, but uneven p orbitals, which aren't counted, often outweigh it.", "The remaining notes are on the crystal's structure and ground state.", "Without spin–orbit coupling, a narrow gap in r²SCAN of a compound of Sb, Te, Hg or Tl can be too wide as well as too narrow."]}, "run_times": {"this_property": ["Our DFT code, r²SCAN single point with electric field gradients (12 atoms, 175 k-points): 39 s on 4 vCPUs (Intel Xeon).", "Our DFT code, r²SCAN single point (12 atoms, 175 k-points): 43 s on 4 vCPUs (Intel Xeon).", "Together these used 5.5 vCPU-minutes."]}}